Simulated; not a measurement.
{"formula": "Ni6ZnGa5", "space_group": "Cmmm", "property": "Bader charges", "method": {"name": "r²SCAN, with Bader's analysis of the density", "program": "our DFT code", "known_error": "In our tests on over 100 crystals, our DFT code's and VASP's mean charges of an element differed by 0.01 e in the median, and by about 0.3 e at most, in perchlorates, where our DFT code's match a calculation with all the electrons."}, "notes": ["A Bader charge is not an oxidation state: in a salt it's usually smaller, and in an alloy it also counts how the atoms share the space.", "Our own script averages the atoms' charges, and gives any maximum of the density on a bond between two like atoms of a non-metal or metalloid to those atoms.", "Electrons between the atoms, as in an electride, count as an atom's unless the density has a maximum there."], "structure": {"cell": {"a": 4.067, "b": 12.216, "c": 5.732}, "sites": [["Ni", "4k", 0, 0, 0.2571], ["Ni", "8n", 0, 0.3302, 0.2499], ["Zn", "2b", 0.5, 0, 0], ["Ga", "2c", 0.5, 0, 0.5], ["Ga", "4i", 0, 0.1626, 0], ["Ga", "4j", 0, 0.1664, 0.5]], "relaxed_in": "r²SCAN", "starting_structure": "a calculated one from the Alexandria database"}, "values": {"mean_charges_e": {"Ni": -0.33, "Zn": 0.29, "Ga": 0.34}, "mean_basin_volumes_Å3": {"Ni": 12.0, "Zn": 11.1, "Ga": 11.8}}, "ground_state": {"method": "r²SCAN", "program": "our DFT code", "energy_above_hull_meV_per_atom": 29, "magnetic_order": "none"}, "run_times": {"this_property": ["Our DFT code, r²SCAN single point with Bader charges (12 atoms, 576 k-points): 78 s on 4 vCPUs (AMD EPYC)."]}}